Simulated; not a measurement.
{"material": "Bi(0001) on Y₂Si₂O₇(110) (thortveitite structure)", "family": "metal films on oxides and halides", "design": {"metal": "Bi(0001)", "substrate": "Y2Si2O7(110)"}, "interface": "Bi(0001) on Y₂Si₂O₇(110) (thortveitite structure)", "metal_structure": "α-arsenic", "model": "A clean film on a clean face, at 0 K. It is strained to a common cell with at least six of its atoms to a layer, and never to a smaller one or a multiple of that, even where the two lattices match, so it usually meets the face at many different sites. The work of adhesion is the work to part them, or twice the metal's surface energy if that is less. The contact angle follows from it by the Young–Dupré equation.", "method": "r²SCAN+rVV10 with PAW at 450 eV, in the DFT code. The learned potential PET-MAD searched for the face's reconstruction and the film's placing, and DFT relaxed the lowest that it found, with the ceramic's lower half held and the film's outer layers rigid. There is no dipole correction. Each material's crystal and surface energy, and an insulator's band edges, were calculated once beforehand, and aren't among this design's timed runs.", "check_against_measurements": {"summary": "The work of adhesion was compared with published wetting, mostly read at second hand (Harding 1970, Ogino 1973, Li 1992, Gladkikh 2015, and others). Nearly all is of liquid drops, whose works were divided by 0.78, the median ratio of the liquids' measured tensions to the calculated surface energies. On 46 pairs, changes were 0.73 J/m² off, against 0.84 for predicting none, but changes of substrate alone were no better than predicting none, and Fe, Co and Ni on silica came out about 1 J/m² too low. So the least change is supported only for a change of metal. A single contact angle, fitted to all pairs, does better, at 0.60. Pairs that reacted in the laboratory were left out, though some are allowed here, such as Ti on MgO. The angle was not scored, and the height and the barrier are unchecked. Three pairs that were found later, on Y₂O₃ and BaTiO₃, were missed by 0.4 to 0.6 J/m², and leave those figures nearly as they are. Only 16 of the listed crystals were compared, so the rest are unchecked, as are films of Sb, Bi and compounds.", "properties": {"work of adhesion": {"bar": "missed, with an error in a change of 0.73 J/m² where at most 0.45 was allowed, and 73% of signs right where 80% were needed", "least_change_taken_as_resolved": "0.8 J/m²"}}, "failed": {"a work of adhesion's change between two substrates": "an error in a change of 0.68 J/m², against a bar of 0.45 and 0.60 for predicting no change"}}, "known_limit": "The work to part is the strained film's, while the metal's surface energy is the unstrained one. The contact angle, the cap on the work of adhesion and any interface energy therefore mix the two, and may be biased where the strain changes the film's area by over 5%, as it does in this cell. The size of that bias wasn't calculated.", "warnings": ["There is no spin–orbit coupling, which weakens the bonds of metallic bismuth, and lowers the conduction edge of a compound of lead or bismuth."], "work_of_adhesion_J_per_m2": 0.33, "work_to_part_J_per_m2": 0.33, "work_to_part_before_sides_relax_J_per_m2": 0.36, "work_to_part_by_PET_MAD_J_per_m2": 0.18, "contact_angle_degrees": 86, "metal_surface_energy_J_per_m2": 0.31, "ceramic_surface_energy_mean_of_both_faces_J_per_m2": 1.31, "first_layer_above_highest_ceramic_atom_angstrom": 2.65, "first_layer_to_nearest_ceramic_atom": {"Bi–O": {"least_angstrom": 2.98, "mean_angstrom": 3.25}, "Bi–Y": {"least_angstrom": 3.48, "mean_angstrom": 3.86}, "Bi–Si": {"least_angstrom": 3.67, "mean_angstrom": 4.21}}, "in_the_top_angstrom_of_a_cell_of_the_bare_face": "2 O, 1 Y and 1 Si", "area_angstrom2": 132.2, "film_principal_strains": [0.0564, 0.01], "angle_as_laid_between_film_shortest_in_plane_bond_and_face_shortest_repeat_degrees": 0.0, "k_mesh": [5, 1, 1], "electron_barrier_with_HSE06_edges_eV": 3.11, "ceramic_HSE06_gap_on_its_mesh_eV": 6.62, "barrier_range_over_the_middle_atoms_eV": 0.37, "barrier_definition": "The bulk's HSE06 conduction edge, lined up on the electrostatic potential at the slab's middle atoms, less the slab's r²SCAN+rVV10 Fermi level. The range is the span of those atoms' line-ups. That span is between single sites of a thin, relaxed slab, and isn't the mean's error. In 173 test designs the innermost atoms alone moved the mean by at most about 0.25 eV.", "bulk_HSE06_and_r2SCAN_edges_seconds_on_16_CPUs": 20, "crystals": ["Y₂Si₂O₇ is indexed in C2/m, with a = 6.875 Å, b = 8.963 Å, c = 4.717 Å, β = 101.7°, as DFT relaxed it. It started from the Crystallography Open Database's entry 2013549, which PET-MAD relaxed first.", "Bi is indexed in R-3m, with a = 4.521 Å, c = 12.034 Å, as DFT relaxed it. It started from the Crystallography Open Database's entry 9009658, which PET-MAD relaxed first."], "structure_relaxed_by_PET_MAD": {"cell_angstrom": [[4.717, 0.0, 0.0], [1.22, 28.023, 0.0], [0.0, 0.0, 33.013]], "elements": ["O", "O", "O", "O", "O", "O", "O", "O", "O", "O", "Y", "Y", "Y", "Y", "Y", "Si", "Si", "Si", "Si", "Si", "O", "O", "O", "O", "O", "O", "O", "O", "O", "O", "O", "O", "O", "O", "O", "Si", "Si", "Si", "Si", "Si", "Y", "Y", "Y", "Y", "Y", "O", "O", "O", "O", "O", "O", "O", "O", "O", "O", "O", "O", "O", "O", "O", "O", "O", "O", "O", "O", "Y", "Y", "Y", "Y", "Y", "Si", "Si", "Si", "Si", "Si", "O", "O", "O", "O", "O", "O", "O", "O", "O", "O", "O", "O", "O", "O", "O", "Si", "Si", "Si", "Si", "Si", "Y", "Y", "Y", "Y", "Y", "O", "O", "O", "O", "O", "O", "O", "O", "O", "O", "Bi", "Bi", "Bi", "Bi", "Bi", "Bi", "Bi", "Bi", "Bi", "Bi", "Bi", "Bi", "Bi", "Bi", "Bi", "Bi", "Bi", "Bi", "Bi", "Bi", "Bi", "Bi", "Bi", "Bi", "Bi", "Bi", "Bi", "Bi", "Bi", "Bi", "Bi", "Bi", "Bi", "Bi", "Bi", "Bi", "Bi", "Bi", "Bi", "Bi", "Bi", "Bi"], "positions_angstrom": [[1.794, 3.027, 5.726], [1.095, 8.632, 5.726], [5.113, 14.237, 5.726], [4.413, 19.841, 5.726], [3.714, 25.446, 5.726], [0.268, 0.73, 5.5], [4.285, 6.335, 5.5], [3.586, 11.94, 5.5], [2.886, 17.544, 5.5], [2.187, 23.149, 5.5], [2.766, 4.925, 6.073], [2.067, 10.529, 6.073], [1.368, 16.134, 6.073], [5.385, 21.738, 6.073], [4.686, 27.343, 6.073], [1.117, 1.747, 6.428], [0.417, 7.352, 6.428], [4.435, 12.956, 6.428], [3.736, 18.561, 6.428], [3.036, 24.166, 6.428], [2.238, 0.748, 7.148], [1.538, 6.352, 7.148], [0.839, 11.957, 7.148], [4.857, 17.562, 7.148], [4.157, 23.166, 7.148], [0.198, 2.3, 7.691], [4.216, 7.905, 7.691], [3.516, 13.51, 7.691], [2.817, 19.114, 7.691], [2.118, 24.719, 7.691], [3.421, 4.511, 8.093], [2.722, 10.116, 8.093], [2.022, 15.721, 8.093], [1.323, 21.325, 8.093], [5.34, 26.93, 8.093], [4.29, 3.315, 8.805], [3.591, 8.92, 8.805], [2.891, 14.525, 8.805], [2.192, 20.129, 8.805], [1.493, 25.734, 8.805], [2.632, 0.303, 9.303], [1.932, 5.908, 9.303], [1.233, 11.512, 9.303], [5.25, 17.117, 9.303], [4.551, 22.721, 9.303], [0.745, 4.018, 9.692], [4.763, 9.622, 9.692], [4.064, 15.227, 9.692], [3.364, 20.832, 9.692], [2.665, 26.436, 9.692], [3.341, 2.366, 9.723], [2.642, 7.97, 9.723], [1.942, 13.575, 9.723], [1.243, 19.18, 9.723], [5.261, 24.784, 9.723], [1.202, 1.019, 10.899], [0.503, 6.628, 10.9], [4.522, 12.226, 10.883], [3.822, 17.843, 10.892], [3.13, 23.438, 10.857], [3.059, 5.039, 11.078], [2.358, 10.635, 11.069], [1.656, 16.246, 11.067], [0.95, 21.863, 11.088], [4.981, 27.448, 11.089], [1.897, 3.106, 11.374], [1.2, 8.709, 11.378], [5.207, 14.314, 11.364], [4.523, 19.921, 11.391], [3.818, 25.518, 11.393], [0.282, 0.108, 11.893], [4.296, 5.714, 11.888], [3.594, 11.318, 11.87], [2.883, 16.939, 11.873], [2.206, 22.544, 11.856], [0.454, 4.529, 12.606], [4.458, 10.135, 12.608], [3.752, 15.76, 12.608], [3.057, 21.355, 12.597], [2.387, 26.954, 12.622], [4.448, 1.172, 13.008], [3.748, 6.77, 13.01], [3.033, 12.408, 12.952], [2.311, 18.023, 12.957], [1.721, 23.675, 12.933], [2.359, 2.693, 13.508], [1.688, 8.307, 13.529], [0.943, 13.916, 13.499], [4.986, 19.549, 13.566], [4.398, 25.177, 13.559], [3.492, 1.729, 14.237], [2.802, 7.31, 14.253], [2.072, 12.92, 14.192], [1.394, 18.529, 14.239], [5.512, 24.137, 14.226], [1.163, 4.121, 14.633], [5.176, 9.722, 14.63], [4.456, 15.331, 14.614], [3.724, 20.987, 14.628], [3.128, 26.569, 14.641], [4.298, 2.763, 15.183], [3.644, 8.3, 15.219], [2.896, 13.929, 15.15], [2.27, 19.474, 15.218], [1.693, 25.052, 15.218], [2.822, 0.462, 14.969], [2.113, 6.037, 14.966], [1.399, 11.641, 14.885], [5.444, 17.229, 14.929], [4.856, 22.816, 14.864], [7.746, 22.308, 17.803], [5.703, 18.389, 17.891], [8.325, 14.453, 17.993], [6.029, 10.274, 17.946], [8.583, 6.321, 17.812], [6.329, 2.514, 17.794], [5.083, 26.29, 17.603], [5.325, 23.709, 19.238], [7.988, 19.717, 19.416], [5.93, 15.77, 19.509], [8.379, 11.678, 19.386], [6.193, 7.579, 19.394], [8.672, 3.684, 19.396], [7.418, 27.726, 19.07], [7.951, 24.958, 21.889], [5.755, 20.954, 21.889], [8.276, 16.951, 21.889], [6.08, 12.948, 21.889], [8.602, 8.944, 21.889], [6.406, 4.941, 21.889], [4.21, 0.938, 21.889], [8.06, 22.289, 23.502], [5.864, 18.286, 23.502], [8.385, 14.282, 23.502], [6.189, 10.279, 23.502], [8.71, 6.276, 23.502], [6.514, 2.272, 23.502], [5.538, 26.292, 23.502], [5.647, 23.623, 25.9], [8.168, 19.62, 25.9], [5.972, 15.617, 25.9], [8.493, 11.613, 25.9], [6.297, 7.61, 25.9], [8.818, 3.607, 25.9], [7.843, 27.626, 25.9], [7.951, 24.958, 27.513], [5.755, 20.954, 27.513], [8.276, 16.951, 27.513], [6.08, 12.948, 27.513], [8.602, 8.944, 27.513], [6.406, 4.941, 27.513], [4.21, 0.938, 27.513]]}, "structure_relaxed_by_DFT": {"cell_angstrom": [[4.717, 0.0, 0.0], [1.22, 28.023, 0.0], [0.0, 0.0, 33.013]], "elements": ["O", "O", "O", "O", "O", "O", "O", "O", "O", "O", "Y", "Y", "Y", "Y", "Y", "Si", "Si", "Si", "Si", "Si", "O", "O", "O", "O", "O", "O", "O", "O", "O", "O", "O", "O", "O", "O", "O", "Si", "Si", "Si", "Si", "Si", "Y", "Y", "Y", "Y", "Y", "O", "O", "O", "O", "O", "O", "O", "O", "O", "O", "O", "O", "O", "O", "O", "O", "O", "O", "O", "O", "Y", "Y", "Y", "Y", "Y", "Si", "Si", "Si", "Si", "Si", "O", "O", "O", "O", "O", "O", "O", "O", "O", "O", "O", "O", "O", "O", "O", "Si", "Si", "Si", "Si", "Si", "Y", "Y", "Y", "Y", "Y", "O", "O", "O", "O", "O", "O", "O", "O", "O", "O", "Bi", "Bi", "Bi", "Bi", "Bi", "Bi", "Bi", "Bi", "Bi", "Bi", "Bi", "Bi", "Bi", "Bi", "Bi", "Bi", "Bi", "Bi", "Bi", "Bi", "Bi", "Bi", "Bi", "Bi", "Bi", "Bi", "Bi", "Bi", "Bi", "Bi", "Bi", "Bi", "Bi", "Bi", "Bi", "Bi", "Bi", "Bi", "Bi", "Bi", "Bi", "Bi"], "positions_angstrom": [[1.794, 3.027, 5.726], [1.095, 8.632, 5.726], [5.113, 14.237, 5.726], [4.413, 19.841, 5.726], [3.714, 25.446, 5.726], [0.268, 0.73, 5.5], [4.285, 6.335, 5.5], [3.586, 11.94, 5.5], [2.886, 17.544, 5.5], [2.187, 23.149, 5.5], [2.766, 4.925, 6.073], [2.067, 10.529, 6.073], [1.368, 16.134, 6.073], [5.385, 21.738, 6.073], [4.686, 27.343, 6.073], [1.117, 1.747, 6.428], [0.417, 7.352, 6.428], [4.435, 12.956, 6.428], [3.736, 18.561, 6.428], [3.036, 24.166, 6.428], [2.238, 0.748, 7.148], [1.538, 6.352, 7.148], [0.839, 11.957, 7.148], [4.857, 17.562, 7.148], [4.157, 23.166, 7.148], [0.198, 2.3, 7.691], [4.216, 7.905, 7.691], [3.516, 13.51, 7.691], [2.817, 19.114, 7.691], [2.118, 24.719, 7.691], [3.421, 4.511, 8.093], [2.722, 10.116, 8.093], [2.022, 15.721, 8.093], [1.323, 21.325, 8.093], [5.34, 26.93, 8.093], [4.29, 3.315, 8.805], [3.591, 8.92, 8.805], [2.891, 14.525, 8.805], [2.192, 20.129, 8.805], [1.493, 25.734, 8.805], [2.632, 0.303, 9.303], [1.932, 5.908, 9.303], [1.233, 11.512, 9.303], [5.25, 17.117, 9.303], [4.551, 22.721, 9.303], [0.745, 4.018, 9.692], [4.763, 9.622, 9.692], [4.064, 15.227, 9.692], [3.364, 20.832, 9.692], [2.665, 26.436, 9.692], [3.341, 2.366, 9.723], [2.642, 7.97, 9.723], [1.942, 13.575, 9.723], [1.243, 19.18, 9.723], [5.261, 24.784, 9.723], [1.198, 1.022, 10.88], [0.5, 6.629, 10.883], [4.517, 12.228, 10.856], [3.817, 17.845, 10.863], [3.128, 23.439, 10.838], [3.056, 5.038, 11.074], [2.352, 10.635, 11.061], [1.653, 16.245, 11.064], [0.951, 21.86, 11.08], [4.978, 27.449, 11.083], [1.895, 3.103, 11.373], [1.196, 8.707, 11.375], [5.206, 14.309, 11.357], [4.518, 19.919, 11.38], [3.815, 25.513, 11.385], [0.277, 0.118, 11.88], [4.291, 5.723, 11.877], [3.587, 11.33, 11.853], [2.884, 16.947, 11.855], [2.203, 22.552, 11.845], [0.449, 4.542, 12.604], [4.45, 10.155, 12.6], [3.755, 15.778, 12.6], [3.058, 21.373, 12.596], [2.383, 26.969, 12.615], [4.44, 1.204, 12.975], [3.734, 6.807, 12.974], [3.024, 12.453, 12.904], [2.318, 18.062, 12.916], [1.709, 23.709, 12.894], [2.341, 2.686, 13.512], [1.658, 8.306, 13.525], [0.916, 13.904, 13.491], [4.964, 19.533, 13.545], [4.366, 25.163, 13.549], [3.495, 1.735, 14.227], [2.792, 7.324, 14.232], [2.074, 12.933, 14.166], [1.402, 18.544, 14.204], [5.508, 24.148, 14.2], [1.158, 4.132, 14.631], [5.161, 9.736, 14.627], [4.464, 15.347, 14.605], [3.743, 20.993, 14.624], [3.12, 26.578, 14.628], [4.302, 2.768, 15.171], [3.627, 8.316, 15.201], [2.888, 13.954, 15.117], [2.254, 19.507, 15.184], [1.671, 25.078, 15.189], [2.86, 0.45, 14.96], [2.13, 6.039, 14.945], [1.44, 11.635, 14.861], [5.488, 17.231, 14.902], [4.885, 22.812, 14.838], [7.832, 22.357, 17.843], [5.747, 18.376, 17.851], [8.319, 14.387, 17.98], [6.107, 10.254, 17.936], [8.637, 6.309, 17.753], [6.418, 2.414, 17.82], [5.248, 26.344, 17.768], [5.43, 23.69, 19.35], [8.042, 19.701, 19.418], [5.923, 15.741, 19.498], [8.444, 11.625, 19.418], [6.252, 7.539, 19.385], [8.758, 3.68, 19.395], [7.59, 27.726, 19.307], [7.922, 24.982, 21.764], [5.726, 20.978, 21.764], [8.247, 16.975, 21.764], [6.051, 12.972, 21.764], [8.572, 8.968, 21.764], [6.376, 4.965, 21.764], [4.181, 0.962, 21.764], [8.03, 22.313, 23.377], [5.834, 18.309, 23.377], [8.356, 14.306, 23.377], [6.16, 10.303, 23.377], [8.681, 6.3, 23.377], [6.485, 2.296, 23.377], [5.509, 26.316, 23.377], [5.618, 23.647, 25.775], [8.139, 19.644, 25.775], [5.943, 15.64, 25.775], [8.464, 11.637, 25.775], [6.268, 7.634, 25.775], [8.789, 3.631, 25.775], [7.814, 27.65, 25.775], [7.922, 24.982, 27.388], [5.726, 20.978, 27.388], [8.247, 16.975, 27.388], [6.051, 12.972, 27.388], [8.572, 8.968, 27.388], [6.376, 4.965, 27.388], [4.181, 0.962, 27.388]]}, "run_times": ["search of a film's placings with PET-MAD (152 atoms): 108 s on 16 vCPUs (AMD EPYC).", "r²SCAN+rVV10 relaxation of a slab, 5 runs (42 to 152 atoms): 55 to 241 s each on 16 vCPUs (AMD EPYC, Intel Xeon).", "r²SCAN+rVV10 levels of a slab (152 atoms): 88 s on 16 vCPUs (AMD EPYC)."]}